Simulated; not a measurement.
{"formula": "InRhIrO6", "space_group": "P-31c", "property": "plasma frequency and Fermi velocity", "method": {"name": "r²SCAN", "program": "The DFT code and BoltzTraP2 26.3.1", "known_error": "In our tests on 28 metals, its plasma frequencies missed the measured ones by 13% in the median and were mostly too high, most of all in the magnets Fe and FeSn, at 1.7 and 2.6 times the measured."}, "notes": ["BoltzTraP2 interpolated the bands from 896 irreducible k-points. The sums over the Fermi surface are at 300 K, without spin–orbit coupling. The plasma frequency is Drude's, unscreened. All electrons are taken to have one mean free path λ, which isn't calculated. Correlations that make electrons heavier are left out.", "These are the figures of the magnetic order that is given, and can change much with that order.", "The remaining notes are on the crystal's structure and ground state.", "Without a U, r²SCAN can turn an insulating oxide or halide with moments into a metal.", "The magnetic orders were compared without spin–orbit coupling, which is strong on Rh and Ir, and can change which is lowest.", "r²SCAN can give a metal moments that are too large, or that the real one lacks, and can choose the wrong order."], "caution": "Some of these results are doubtful; see the notes after them.", "structure": {"cell": {"a": 5.118, "c": 9.149}, "sites": [["In", "2b", 0, 0, 0], ["Rh", "2c", "1/3", "2/3", 0.25], ["Ir", "2d", "2/3", "1/3", 0.25], ["O", "12i", 0.0057, 0.3571, 0.6332]], "relaxed_in": "r²SCAN", "starting_structure": "a calculated one from the Alexandria database"}, "values": {"plasma_frequency_eV": 0.87, "rms_fermi_velocity_1e5_m_per_s": 1.33, "resistivity_times_mean_free_path_1e-16_ohm_m2": 96.3, "lowest_plasma_frequency_eV": 0.76, "highest_plasma_frequency_eV": 0.92, "resistivity_times_mean_free_path_along_best_axis_1e-16_ohm_m2": 91.7, "resistivity_times_mean_free_path_along_worst_axis_1e-16_ohm_m2": 107, "spin_polarisation_of_current_percent": -100}, "ground_state": {"method": "r²SCAN", "program": "dft", "energy_above_hull_meV_per_atom": 100, "magnetic_order": "ferromagnetic", "kind_of_order_is_decided_in_this_method": false}, "notes_on_the_results": {"notes": ["The plasma frequency is 0.92 eV in the ab plane and 0.76 along c, with a root mean square of 0.87.", "The resistivity times λ is 91.7 × 10⁻¹⁶ Ω m² in the ab plane and 107 along c, with a harmonic mean of 96.3.", "The mean plasma frequency is 0.01 eV for the majority spin and 0.87 eV for the minority spin, which add in squares. In these sums the two spins have 0.00 and 0.19 states per eV and atom. With one relaxation time, the current's spin polarisation is 100%, in favour of the minority spin.", "In this method it has few carriers, whose number rests on a slight overlap of the bands, so these figures are only rough.", "The remaining notes are on the crystal's structure and ground state.", "The magnetic order is undecided, since the lowest states are too close to rank with confidence.", "The Rh and Ir ions lie on a symmetry axis and, by a rough count from the net moment, may have their d level partly filled, and no run started from a Jahn–Teller distortion that alternates from ion to ion. So r²SCAN could have missed a gap that needs such a distortion, or an order of the orbitals or charges."]}, "run_times": {"this_property": ["r²SCAN single point with band energies, 8 runs (18 atoms, 600 k-points, spin-polarised): from 13 s (bands at 50 k-points) to 88 s (bands at 320 k-points) on 16 vCPUs, summing to 4.9 min.", "BoltzTraP2, band interpolation and Boltzmann transport, 4 runs (18 atoms): from 4 s (11 bands, 50 irreducible k-points) to 14 s (12 bands, 896 irreducible k-points) on 4 vCPUs (Intel Xeon), summing to 30 s.", "Together these used 80 vCPU-minutes."]}}